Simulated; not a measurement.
{"formula": "Sc0.75Bi0.25VO4", "space_group": "I4_1/amd", "property": "random alloy", "of": {"alloy": "Sc1-xBixVO4", "x": 0.25}, "method": {"name": "r²SCAN on a special quasirandom cell of 96 atoms, at 0 K and without the entropy of mixing; the gap is HSE06's without spin–orbit coupling, self-consistent on one k-point, plus what a dense mesh adds in the end members, and with degenerate band edges averaged", "program": "The DFT code, and icet 4.0 for the arrangement", "known_error": "In our tests on 25 oxides of early transition metals to which it gave 2 to 4 eV, HSE06 missed the measured gap, mostly an edge of absorption, by 0.4 eV on average, and was usually too wide."}, "notes": ["In our tests two codes' mixing energies differed by up to 1.3 meV per atom, which here would be 0.04 eV in the interaction parameter.", "The cell holds only 4 Bi atoms, so it is a rough stand-in for a random alloy.", "The distances are means over each shared site's 8 nearest atoms.", "Our list of phases has no other structure of this formula, so none was compared.", "Coordinates of k are in the reciprocal axes of the conventional cell."], "caution": "Some of these results are doubtful; see the notes after them.", "structure": {"origin_choice": 2, "cell": {"a": 6.913, "c": 6.207}, "sites": [[{"Sc": 0.75, "Bi": 0.25}, "4a", 0, 0.75, 0.125], ["V", "4b", 0, 0.25, 0.375], ["O", "16h", 0, 0.0602, 0.1997]], "relaxed_in": "r²SCAN", "starting_structure": "one between the relaxed ScVO4 and BiVO4, both begun in the structure of ScVO4, which is a measured one from the Crystallography Open Database"}, "values": {"band_gap_eV": 3.78, "band_gap_with_spin_orbit_eV": 3.77, "gap_type": null, "bowing_at_this_x_eV": null, "end_members_gaps_in_this_structure_eV": {"ScVO4": 4.16, "BiVO4": 3.75}, "mixing_energy_meV_per_atom": 13.1, "interaction_parameter_eV_per_shared_site": 0.418, "formation_energy_eV_per_atom": -2.869, "density_g_per_cm3": 4.5, "volume_Å3_per_atom": 12.36, "volume_above_vegards_law_percent": 0.2, "mean_nearest_neighbour_distances_Å": {"Sc–O": 2.26, "Bi–O": 2.41}}, "ground_state": {"method": "r²SCAN", "program": "dft", "energy_above_hull_meV_per_atom": 13}, "notes_on_the_results": {"notes": ["The valence top has only 17% of its weight near k = (0, 0, 0.67), unlike an end member's, so the gap counts as neither direct nor indirect. It may be narrower in a larger cell.", "The bowing has no value, since a band edge is unlike the end members'. Taken as they stand, the gaps would give 3.88 eV.", "That figure is of the gap from near k = (0, 0, 0.67) to Γ, which is 4.59 eV in ScVO4 and 4.23 in BiVO4.", "The structure is the supercell's average, in ScVO4's symmetry, and the atoms lie up to 0.21 Å from its sites. A learned potential took the relaxation's first steps, and DFT finished it.", "The formation energy is relative to rhombohedral Bi, hcp Sc (ferromagnetic in r²SCAN, unlike the real metal; the moments lower it by about 40 meV per atom), bcc V and O₂ molecules."]}, "run_times": {"this_property": ["r²SCAN single point, 7 runs (12 atoms): from 6 s (4×4×4 k-mesh, spin-polarised) to 9 s (256 k-points) on 4 vCPUs, summing to 49 s.", "r²SCAN relaxation, 4 runs (12 atoms): from 6 s (4×4×4 k-mesh, 2 steps) to 10 s (72 k-points, 7 steps) on 4 vCPUs, summing to 36 s.", "r²SCAN relaxation (96 atoms, 2×2×2 k-mesh, 5 steps): 65 s on 16 vCPUs (AMD EPYC).", "r²SCAN single point with band energies, 7 runs (12 atoms): from 5 s (2×2×2 k-mesh, bands at 2 k-points) to 10 s (4×4×4 k-mesh, bands at 61 k-points) on 4 vCPUs, summing to 52 s.", "r²SCAN single point with band energies (96 atoms, 1 k-point, bands at 2 k-points): 19 s on 16 vCPUs (AMD EPYC).", "The learned potential PET-OMat, first guess at the structure, which DFT may not use (12 atoms): 17 s on 4 vCPUs (AMD EPYC).", "The learned potential PET-MAD, relaxations of the shaken end members, with the choice of their supercell (96 atoms): 62 s on 4 vCPUs (AMD EPYC).", "HSE06 single point with band energies, 4 runs (12 atoms, bands at 2 k-points): from 11 s (32 k-points) to 41 s (4×4×4 k-mesh) on 16 vCPUs (AMD EPYC), summing to 1.8 min.", "icet and the learned potential PET-MAD, search for a special quasirandom structure, and its relaxation to start DFT from (96 atoms): 66 s on 4 vCPUs (Intel Xeon).", "r²SCAN+SOC single point with band energies, 2 runs (12 atoms, 2×2×2 k-mesh, bands at 2 k-points): 7 to 8 s each on 4 vCPUs (AMD EPYC).", "HSE06 single point with unfolded bands (96 atoms, 1 k-point, bands at 2 k-points): 12 min on 16 vCPUs (AMD EPYC).", "Together these used 4.4 vCPU-hours.", "Its runs, timed or not, include those on its pure end members."]}}